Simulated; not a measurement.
{"formula": "LaMg2H7", "space_group": "P4_12_12", "property": "effective masses", "method": {"name": "r²SCAN without spin–orbit coupling or phonons, as the bare bands' conductivity masses, averaged over each edge's carriers at 300 K", "program": "The DFT code and BoltzTraP2 26.3.1", "known_error": "In our tests against HSE06 with spin–orbit coupling, r²SCAN's mean masses were 8% off for the electrons of 12 semiconductors and 13% off for the holes of nine, which were mostly too light."}, "notes": ["A carrier's mass is the harmonic mean over directions.", "The distance to the next band is the least at one k-point, among the states within 0.1 eV of the edge.", "Coordinates of k are in the reciprocal axes of the conventional cell.", "The remaining notes are on the crystal's structure and ground state.", "The gap in r²SCAN is typically 20 to 30% too narrow, by our tests."], "values": {"electron_mass_mₑ": 1.3, "electron_masses_by_direction_mₑ": {"in the ab plane": 1.2, "along c": 2.0}, "electron_density_of_states_mass_mₑ": 4.5, "effective_density_of_conduction_states_at_300_K_per_cm3": 2.4e+20, "conduction_bottom_at": "near k = (0.39, 0.39, 0.23)", "distance_to_the_next_conduction_band_eV": 0.0, "hole_mass_mₑ": 1.3, "hole_masses_by_direction_mₑ": {"in the ab plane": 2.2, "along c": 0.73}, "hole_density_of_states_mass_mₑ": 2.3, "effective_density_of_valence_states_at_300_K_per_cm3": 8.7e+19, "valence_top_at": "near k = (0, 0, 0.17)", "distance_to_the_next_valence_band_eV": 0.0}, "structure": {"cell": {"a": 6.334, "c": 9.542}, "sites": [["La", "4a", 0.2285, 0.2285, 0], ["Mg", "8b", 0.023, 0.7375, 0.8993], ["H", "4a", 0.7404, 0.7404, 0], ["H", "8b", 0.0337, 0.9684, 0.3793], ["H", "8b", 0.0635, 0.434, 0.8229], ["H", "8b", 0.1655, 0.699, 0.5059]], "relaxed_in": "r²SCAN", "starting_structure": "a calculated one from the Materials Project"}, "ground_state": {"method": "r²SCAN", "program": "dft", "energy_above_hull_meV_per_atom": 0, "magnetic_order": "none"}, "run_times": {"this_property": ["r²SCAN single point with band energies, 6 runs (40 atoms, 36 k-points): from 14 s (bands at 24 k-points) to 51 s (bands at 320 k-points) on 16 vCPUs (AMD EPYC), summing to 3.9 min.", "r²SCAN single point with band energies (40 atoms, 36 k-points, bands at 2 k-points): 14 s on 4 vCPUs (AMD EPYC).", "BoltzTraP2, band interpolation and Boltzmann transport (40 atoms, 8 bands, 603 irreducible k-points): 10 s on 4 vCPUs (Intel Xeon).", "Together these used 63 vCPU-minutes."]}}